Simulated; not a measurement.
{"step": "SiH3CH3* → SiH2CH3* + H*", "covered_by": "CH3O*, 12 in the cell, or 7.9 a nm²", "face": "TaSi₂(10-12)", "about": "Part of a network of reactions for the thermal atomic layer deposition of TaSi2 on itself. The slab was cut from the crystal at rev-vdW-DF2's lattice (a = 4.800, c = 6.586 Å), and is 7.6 Å thick, with its lowest 52% of atoms held and Si outermost. In rev-vdW-DF2 it had the lowest surface energy of 24 endings of 6 low-index faces that aren't polar, each in its smallest cell, at chemical potentials midway between those of the film's equilibria with its two neighbouring solids. In rev-vdW-DF2's tests of this slab with Cl, CO and an adatom, a finer k-mesh than the energies' moved an energy of adsorption by up to 0.009 eV (0.6%), a wider cell (where the site was the same) by 0.01 eV (0.7%), and more held layers by 0.06 eV (3.8%), where the percentages are of those energies' mean size.", "method": "Plane-wave PAW DFT in our DFT code. rev-vdW-DF2 made the structures and vibrations, from starts that learned potentials proposed, and r²SCAN+rVV10, optB88-vdW and RPBE are single points on those structures. optB88-vdW is close kin to rev-vdW-DF2, so their agreement shows little. RPBE has no dispersion, so it binds large fragments too weakly, to the slab and to each other. A star marks what is adsorbed. Energies are electronic, with no zero-point energy unless they say so. PET-MAD ran with D3 dispersion. The slab is Ta27Si60, with its lowest 45 atoms held, in a cell of 1.53 nm² by 25 Å, with a dipole correction. Its k-mesh is 2×2 shifted for structures and 3×3 shifted for energies, which are extrapolated from a Gaussian smearing of 0.2 eV. Each energy had a search for lower electronic states. rev-vdW-DF2's also tested for a magnet, and the other methods have spin only where it found one. In a bond or a structure the slab's atoms are marked (s) and the layer's (l), and z is from the slab's highest atom under the layer alone. Atoms count as bonded within 1.22 times the sum of their covalent radii plus 0.1 Å, and hollows of different stacking aren't told apart. Wavenumbers are with the slab held still, so by the reduced mass the stretch of a bond to one of its atoms is too low, by up to about half where that atom is much the lighter. The layer is held still too, so the stretch of a heavy atom's bond to one of its light atoms can be several times too low. The layer's copies are spectators, and whatever the equation names is added to them. Every structure has that same count, which stay whole on the slab but are arranged anew, and its energy is taken against the layer alone, as its own search arranged it, which needn't be the lowest way. What is added can squeeze the spectators into the rest of a small cell, which can cost more than on a wide face at this coverage. Only a metal atom that is added, bare or in a complex, may bond to spectators, and not if one of its ligands is their like. Any other bond to one counts as another species, and so as another step. Whether such a layer would form, or last at a process's temperature, isn't tested here. Each reactant and product is at its lowest found, in a cell of its own with the whole layer. But SiH3CH3* was sought by landing the free molecule, so a lower form may lie behind a barrier. A path may pass through such a form, and the values still count from the given one.", "the_layer_alone_in_rev-vdW-DF2": {"copies_by_their_bonds": {"O to 1 Si and 1 Ta": 7, "O to 1 Si": 5}, "it_rebuilds_the_face": "It moves atoms of the slab by up to about 1.5 Å."}, "search": "The learned potential PET-MAD began 18 scans and 40 guesses with the bonds half made, tried tops in 80 further arrangements of the spectators, and refined the lowest. DFT tried 4 of its lowest paths, and a lower one may exist. Moves between sites, of the spectators too, are taken to be faster than the step.", "known_errors": ["Against 15 barriers of small molecules on Ru, Rh, Ir and NiAl, derived from measurements (three are those of functionals that match molecular beams, one of them RPBE), the mean absolute error was 0.41 eV (46% of the mean size) in rev-vdW-DF2, 0.50 (55%) in r²SCAN+rVV10, 0.35 (39%) in optB88-vdW and 0.16 (18%) in RPBE. On average rev-vdW-DF2 put the 7 from the gas 0.56 eV (77%) too low, the 5 splittings on the surface 0.29 eV (31%) too low and the 3 recombinations 0.28 eV (22%) too high. In rev-vdW-DF2, 29 differences between them of over 0.2 eV (0.87 on average) were 58% off, and 86% had the right sign. So rev-vdW-DF2 missed our pass mark (0.2 eV and 25%, with differences under 50% off and 85% right in sign). RPBE met it. Trends between faces are barely tested. No measured case had a halogen, a precursor or a large ligand, or was on Mo or a silicide.", "That check is of clean faces. Among spectators only two values were checked, water's binding among O on Ru and CO's barrier to burning among O on Rh (with 0.44 of a layer, against the measured 0.5), and the mean absolute error was 0.18 eV (20% of the mean size) in rev-vdW-DF2, 0.33 (37%) in r²SCAN+rVV10, 0.18 (21%) in optB88-vdW and 0.27 (30%) in RPBE. These are too few for a pass.", "A lower arrangement may exist. A fragment that is no step's reactant has seldom had such a start.", "Of 161 random states and tops on covered faces, a search twice as long from another seed found one lower by over 0.1 eV for 29 (18%), by 1.12 eV at most, and only a higher one for 25. It found one for 1 of the 2 that had none.", "In 14 random cases with no spin in the narrower cells, VASP's r²SCAN+rVV10 gave the saddles' heights over their two ends within 0.008 eV of this program's on average (1.0% of their mean size), and 0.04 eV at worst."], "outcome": "On the lowest proposed path DFT found no saddle, and its start relaxed straight to the products. The top is no stationary point: DFT relaxed it with its reacting coordinates held where PET-MAD's path was highest, and with springs on any other bond within the adsorbate that was about to part.", "top_above_the_free_molecule_eV": {"covered": {"r²SCAN+rVV10": -1.1, "optB88-vdW": -0.39, "RPBE": 0.98, "signs": "differ, but only by RPBE's"}, "clean": {"rev-vdW-DF2": -0.77, "r²SCAN+rVV10": -0.84, "optB88-vdW": -0.59, "RPBE": 0.01}}, "top_above_the_products_eV": {"covered": {"r²SCAN+rVV10": -0.41, "optB88-vdW": -0.13, "RPBE": -0.07}, "clean": {"rev-vdW-DF2": 0.67, "r²SCAN+rVV10": 0.78, "optB88-vdW": 0.6, "RPBE": 0.59}}, "rates": {"about": "By transition-state theory, at kT/h over the highest in free energy of the top and the two sides, with no tunnelling, diffusion or count of equivalent paths. Where two fragments meet, a constant is per site, and is to be multiplied by both coverages. The adsorbate's atoms vibrate harmonically on a rigid slab, with imaginary modes and those under 50 cm⁻¹ raised to that, which understates the entropy of what is loosely bound. They leave out the layer's own vibrations and the entropy of its arrangements. The reactants apart have no energy here, so no rise to them is counted.", "°C": [200, 300, 400], "backward": {"rev-vdW-DF2_zero_point_change_to_the_top_eV": -0.03, "rev-vdW-DF2_prefactor_over_the_top_at_300_°C_per_s": "2.2e+12", "log10_rate_constant_per_s": {"rev-vdW-DF2": [13.0, 13.1, 13.1], "r²SCAN+rVV10": [13.0, 13.1, 13.1], "optB88-vdW": [13.0, 13.1, 13.1], "RPBE": [13.0, 13.1, 13.1], "range": [0.0, 0.0, 0.0], "range_without_RPBE": [0.0, 0.0, 0.0]}}}, "in_rev-vdW-DF2": {"apart": {"SiH2CH3*": "Si to 1 Si and 1 Ta; H to 1 Ta", "H*": "H to 1 Si and 1 Ta"}, "along_the_path": {"top": {"eV_against_the_top_on_the_structures_mesh": 0.0, "parting_Si5–H6_Å": 1.98, "bonded": "Si to 2 Si and 2 Ta; H to 1 Ta (×2)"}, "after": {"eV_against_the_top_on_the_structures_mesh": -0.17, "parting_Si5–H6_Å": 2.71, "bonded": "Si to 2 Si and 2 Ta; H to 1 Si and 1 Ta; H to 1 Ta"}}, "at_the_top": {"bonds_to_the_slab_Å": {"Si5–Ta(s)": [2.54, 2.86], "Si5–Si(s)": [2.79, 2.86], "H6–Ta(s)": [1.83], "H7–Ta(s)": [1.92]}, "own_bonds_Å": {"C1–H2": 1.09, "C1–H3": 1.1, "C1–H4": 1.1, "C1–Si5": 1.91, "Si5–H7": 1.65, "Si5–H8": 1.52}, "bader_charge_e": -0.67, "bader_charges_e": {"C1": -0.66, "H2": 0.01, "H3": -0.01, "H4": -0.01, "Si5": 1.66, "H6": -0.39, "H7": -0.62, "H8": -0.66}, "work_function_eV": {"the_layer_alone": 3.07, "with_it": 2.91}, "wavenumbers_cm-1": "129 175 197 245 278 285 321 554 607 647 673 736 752 890 1221 1337 1410 1416 1516 1649 1958 2942 3004 3099", "to_the_nearest_spectators_Å": ["H3–H(l) 2.17", "H6–H(l) 2.24", "H8–H(l) 2.25"], "structure_Å": "C1 0.00 0.00 1.98; H2 0.77 0.77 2.01; H3 -0.90 0.40 2.48; H4 0.34 -0.86 2.59; Si5 -0.54 -0.56 0.24; H6 -0.87 1.30 -0.33; H7 0.22 -2.02 0.20; H8 -1.83 -1.24 0.68; Ta(s) -0.51 0.63 -2.01; Ta(s) 0.95 -2.22 -1.56; Si(s) -2.90 -0.50 -1.37; Si(s) 1.84 0.13 -1.03; H(l) -0.86 2.41 1.66; H(l) -2.90 1.59 0.55; H(l) -3.53 -0.14 1.64"}}, "notes": ["In rev-vdW-DF2 the reactant's state has a rearranged layer and slab, which by themselves lie 0.69 eV below those against which the top is taken. The path wasn't joined to it, so no energy or rate is taken from that state.", "Where a top lies below the reactants or the products, the barrier is only the rise to the higher of those."], "doubts": ["Some of these results are doubtful; see the notes after them."], "notes_on_the_results": {"doubts": ["SiH2CH3*, with the layer, moves an atom of the slab by about 1.63 Å, so it doesn't simply lie on the face as that was cut.", "In rev-vdW-DF2 1 of 5 starts of SiH2CH3* didn't stay as they were. The lowest of those became SiCH3* + 2 H*, 0.42 eV below the given state, which may be short-lived.", "H*, with the layer, moves an atom of the slab by about 1.41 Å, so it doesn't simply lie on the face as that was cut.", "The top, with the layer, moves an atom of the slab by about 1.39 Å, so it doesn't simply lie on the face as that was cut."]}, "run_times": ["a search for a fragment's layers with the learned potential PET-MAD (197 atoms): 11,168 s on 16 vCPUs (AMD EPYC).", "anneals by molecular dynamics, and relaxations with a learned potential, and not DFT (147 atoms): 72 s on one shared H100.", "relaxations with a learned potential, and not DFT (147 atoms): 4 s on one shared H100.", "rev-vdW-DF2 relaxation of a slab in our DFT code, 5 runs (147 atoms): 308 to 768 s each on 16 vCPUs (AMD EPYC, Intel Xeon).", "rev-vdW-DF2 single point on a slab in our DFT code, with a search for lower electronic states, 3 runs (147 to 155 atoms): 45 to 745 s each on 16 vCPUs (AMD EPYC, Intel Xeon).", "a search for a fragment's poses with the learned potential PET-MAD (95 atoms): 370 s on 16 vCPUs (AMD EPYC).", "a search for a step's saddles with the learned potential PET-MAD, 2 runs (95 to 155 atoms): 787 to 2,474 s each on 16 vCPUs (Intel Xeon).", "a search for a fragment's poses among spectators with the learned potential PET-MAD (155 atoms): 4,218 s on 16 vCPUs (AMD EPYC).", "rev-vdW-DF2 search for a saddle and its ends in our DFT code, with the learned potential PET-MAD choosing the steps (155 atoms): 4,570 s on 16 vCPUs (Intel Xeon).", "r²SCAN+rVV10 single point on a slab in our DFT code, with a search for lower electronic states, 2 runs (147 to 155 atoms): 237 to 550 s each on 16 vCPUs (AMD EPYC, Intel Xeon).", "optB88-vdW single point on a slab in our DFT code, with a search for lower electronic states, 2 runs (147 to 155 atoms): 125 to 154 s each on 16 vCPUs (AMD EPYC, Intel Xeon).", "RPBE single point on a slab in our DFT code, with a search for lower electronic states, 2 runs (147 to 155 atoms): 90 to 111 s each on 16 vCPUs (AMD EPYC, Intel Xeon).", "rev-vdW-DF2 force constants of an adsorbate by finite differences in our DFT code, 2 runs (155 atoms): 780 to 1,000 s each on 16 vCPUs (Intel Xeon)."]}